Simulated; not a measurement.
{"formula": "MgAu2", "space_group": "Cmcm", "property": "Mössbauer parameters", "of": {"nucleus": "197Au"}, "method": {"name": "r²SCAN", "program": "dft", "known_error": "Those of linear gold(I) were 11 to 38% too small, and those of square-planar gold(III) up to 1.9 mm/s off, most of all where the measured one is near zero."}, "notes": ["Spin–orbit coupling is left out, which can move the gradients at and beside Au. In our tests it moved some heavy elements' by next to nothing, and Bi's in Bi₂Se₃ by over half.", "The line was fitted to shifts from −1.47 to +2.45 mm/s, so one outside that range may be further off."], "caution": "The crystal's structure or ground state is in some doubt; see the notes after the results.", "values": {"sites": {"Au1": {"isomer_shift_mm_per_s": null, "quadrupole_splitting_mm_per_s": 1.44, "Vzz_1e21_V_per_m2": 12.6, "asymmetry": 0.69, "Vzz_axis": "along a"}, "Au2": {"isomer_shift_mm_per_s": null, "quadrupole_splitting_mm_per_s": 0.7, "Vzz_1e21_V_per_m2": 6.52, "asymmetry": 0.18, "Vzz_axis": "along b"}}}, "structure": {"cell": {"a": 3.897, "b": 12.834, "c": 4.171}, "sites": [["Mg", "4c", 0, 0.094, 0.25], ["Au", "4c", 0, 0.4255, 0.25], ["Au", "4c", 0, 0.7533, 0.25]], "relaxed_in": "r²SCAN", "starting_structure": "a calculated one from the Alexandria database"}, "ground_state": {"method": "r²SCAN", "program": "dft", "energy_above_hull_meV_per_atom": 4, "magnetic_order": "none"}, "notes_on_the_results": {"notes": ["The parameters are for atoms at rest. Velocities are for the γ ray of 77.3 keV. The splitting has the sign of eQVzz, for the ground level's tabulated quadrupole moment Q of +547 mb (Stone, IAEA, INDC(NDS)-0833, 2021). A site's number counts its element's sites in the structure's order.", "At Au1 the isomer shift comes out as +2.53 mm/s.", "At Au2 the isomer shift comes out as +1.53 mm/s.", "By Löwdin's projections in the DFT code, Au1's d orbitals hold 9.81 electrons, and dxy + dx²−y² − (dxz + dyz)/2 − dz² is −0.01, with z along the axis of Vzz; Au2's d orbitals hold 9.79 electrons, and dxy + dx²−y² − (dxz + dyz)/2 − dz² is −0.02, with z along the axis of Vzz. These counts move charge from anions to cations, so they compare only between sites with like neighbours, and to about 0.03 electron. A positive imbalance makes Vzz more positive, but uneven p orbitals, which aren't counted, often outweigh it.", "The isomer shift is against a source in Pt, from the density at the nucleus by a straight line that is fitted to the measured shifts of 12 sites. It misses those by nearly a fifth of their range, so the shift isn't given as a value.", "The remaining notes are on the crystal's structure and ground state.", "The crystal's relaxation moved far from the starting structure."]}, "run_times": {"this_property": ["r²SCAN single point with electric field gradients (6 atoms, 3,822 k-points): 76 s on 4 vCPUs (Intel Xeon).", "r²SCAN single point with electric field gradients on a coarser k-mesh as a check (6 atoms, 1,920 k-points): 64 s on 4 vCPUs (Intel Xeon).", "r²SCAN single point (6 atoms, 864 k-points): 23 s on 4 vCPUs (AMD EPYC).", "Together these used 11 vCPU-minutes."]}}